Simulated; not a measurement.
{"formula": "NaF", "space_group": "Fm-3m", "property": "the elastic constants, and the bulk, shear and Young's moduli, in a hybrid", "method": {"name": "small strains in a hybrid, starting from the crystal as relaxed in PBE0", "program": "dft", "run_in": "PBE0", "as_run": ["The DFT code strained the relaxed crystal in PBE0. Its stresses are corrected for a coarse k-mesh by runs of r²SCAN."], "in_general": "The crystal is strained slightly along each independent direction, in the hybrid that relaxed it and its own magnetic order. Each cell's atoms are relaxed on a coarse k-mesh, and r²SCAN's change of stress on a fine one corrects for that, except in a magnetic or correlated insulator, or where a strain nearly closes r²SCAN's gap. The moduli are Hill's means at 0 K. The DFT code relaxes the crystal and each strained cell's atoms, and gives the stresses. Our own scripts combine them and fit the constants."}, "notes": ["The DFT code strained the relaxed crystal in PBE0. Its stresses are corrected for a coarse k-mesh by runs of r²SCAN."], "structure": {"cell": {"a": 4.636}, "sites": [["Na", "4a", 0, 0, 0], ["F", "4b", 0.5, 0.5, 0.5]], "relaxed_in": "PBE0", "starting_structure": "a measured one from the Crystallography Open Database"}, "values": {"bulk_modulus_in_GPa": 49, "shear_modulus_in_GPa": 33, "Young's_modulus_in_GPa": 80}, "notes_on_the_results": {"notes": ["Elastic constants in GPa (atoms relaxed under strains of about 1%): C₁₁ = 102, C₁₂ = 23.4, C₄₄ = 28.8.", "A polycrystal, by Hill's mean: bulk modulus 49.5 GPa, shear modulus 32.6 GPa, Young's modulus 80.2 GPa, Poisson's ratio 0.23.", "Held at the hybrid's lattice and not its own, and with its atoms relaxed, r²SCAN gives a bulk modulus of 48.0 GPa and a shear modulus of 33.3 GPa."]}, "run_times": {"this_calculation": ["r²SCAN relaxation in a fixed cell for the elastic constants, 3 runs (2 atoms, 9×9×9 k-mesh, 1 step): 2 to 4 s each on 4 vCPUs (AMD EPYC), summing to 8 s.", "PBE0 relaxation in a fixed cell for the elastic constants, 2 runs (2 atoms, 5×5×5 k-mesh, 1 step): 3 to 4 s each on 16 vCPUs.", "r²SCAN single point for the elastic constants, 4 runs (2 atoms): from 1 s (5×5×5 k-mesh) to 1 s (9×9×9 k-mesh) on 4 vCPUs (AMD EPYC), summing to 4 s.", "Together these used 2.7 vCPU-minutes."]}}